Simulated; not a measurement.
{"formula": "CsLuCdTe3", "space_group": "Cmcm", "property": "effective masses", "method": {"name": "r²SCAN+rVV10 without spin–orbit coupling or phonons, as the bare bands' conductivity masses, averaged over each edge's carriers at 300 K", "program": "The DFT code and BoltzTraP2 26.3.1", "known_error": "In our tests against HSE06 with spin–orbit coupling, r²SCAN's mean masses were 8% off for the electrons of 12 semiconductors and 13% off for the holes of nine, which were mostly too light."}, "notes": ["A carrier's mass is the harmonic mean over directions.", "The distance to the next band is the least at one k-point, among the states within 0.1 eV of the edge.", "Spin–orbit coupling on its heavy atoms can change the masses markedly.", "Coordinates of k are in the reciprocal axes of the conventional cell.", "The remaining notes are on the crystal's structure and ground state.", "The gap in r²SCAN+rVV10 is typically 20 to 30% too narrow, by our tests.", "With spin–orbit coupling a gap in r²SCAN+rVV10 is usually too narrow, so it needn't be nearer the real one than the gap without."], "values": {"electron_mass_mₑ": 0.46, "electron_masses_by_direction_mₑ": {"along a": 0.19, "along c": 1.0, "along b": 4.0}, "electron_density_of_states_mass_mₑ": 0.79, "effective_density_of_conduction_states_at_300_K_per_cm3": 1.7e+19, "conduction_bottom_at": "zone-boundary point k = (0, 1, 0)", "distance_to_the_next_conduction_band_eV": 0.26, "hole_mass_mₑ": 0.48, "hole_masses_by_direction_mₑ": {"along a": 0.21, "along c": 0.91, "along b": 2.6}, "hole_density_of_states_mass_mₑ": 0.72, "effective_density_of_valence_states_at_300_K_per_cm3": 1.5e+19, "valence_top_at": "Γ", "distance_to_the_next_valence_band_eV": 0.05}, "structure": {"cell": {"a": 4.438, "b": 16.738, "c": 11.662}, "sites": [["Cs", "4c", 0, 0.2507, 0.25], ["Lu", "4a", 0, 0, 0], ["Cd", "4c", 0, 0.5422, 0.25], ["Te", "4c", 0, 0.9365, 0.25], ["Te", "8f", 0, 0.3771, 0.5419]], "relaxed_in": "r²SCAN+rVV10", "starting_structure": "a measured one from the Crystallography Open Database"}, "ground_state": {"method": "r²SCAN+rVV10", "program": "dft", "energy_above_hull_meV_per_atom": 0, "magnetic_order": "none"}, "run_times": {"this_property": ["r²SCAN+rVV10 single point with band energies, 6 runs (12 atoms, 24 k-points): from 10 s (bands at 28 k-points) to 36 s (bands at 320 k-points) on 16 vCPUs (AMD EPYC), summing to 2.5 min.", "BoltzTraP2, band interpolation and Boltzmann transport (12 atoms, 7 bands, 573 irreducible k-points): 10 s on 4 vCPUs (Intel Xeon).", "Together these used 40 vCPU-minutes."]}}